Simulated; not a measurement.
{"formula": "NaMgScCl6", "space_group": "P-31c", "property": "electric field gradients and quadrupole couplings", "method": {"name": "r²SCAN+rVV10", "program": "dft", "known_error": "In our tests on 74 crystals, 83 quadrupole couplings of various elements lay typically 10% from the measured ones, and within 25% four times in five, though small ones can be far off."}, "notes": ["The gradients are for atoms at rest. Vzz is the tensor's principal value of largest size. A coupling is the size of eQVzz/h, for the isotope's tabulated quadrupole moment Q (Stone, IAEA, INDC(NDS)-0833, 2021).", "The remaining notes are on the crystal's structure and ground state.", "The gap of a halide in r²SCAN+rVV10 is typically 25 to 35% too narrow, by our tests."], "values": {"sites": {"Na": {"Vzz_1e21_V_per_m2": -0.089, "asymmetry": 0.0, "isotope": "23Na", "quadrupole_coupling_size_MHz": 0.223, "highest_NQR_line_MHz": 0.111}, "Mg": {"Vzz_1e21_V_per_m2": 0.045, "asymmetry": 0.0, "isotope": "25Mg", "quadrupole_coupling_size_MHz": 0.218, "highest_NQR_line_MHz": 0.065}, "Sc": {"Vzz_1e21_V_per_m2": 0.26, "asymmetry": 0.0, "isotope": "45Sc", "quadrupole_coupling_size_MHz": 1.41, "highest_NQR_line_MHz": 0.302}, "Cl": {"Vzz_1e21_V_per_m2": -5.95, "asymmetry": 0.31, "Vzz_axis": "at 85° to its shortest bond (to Mg)", "isotope": "35Cl", "quadrupole_coupling_size_MHz": 11.8, "highest_NQR_line_MHz": 5.97}}}, "structure": {"cell": {"a": 6.388, "c": 12.036}, "sites": [["Na", "2b", 0, 0, 0], ["Mg", "2c", "1/3", "2/3", 0.25], ["Sc", "2d", "2/3", "1/3", 0.25], ["Cl", "12i", 0.0006, 0.3581, 0.6331]], "relaxed_in": "r²SCAN+rVV10", "starting_structure": "a calculated one from the Alexandria database"}, "ground_state": {"method": "r²SCAN+rVV10", "program": "dft", "energy_above_hull_meV_per_atom": 0, "magnetic_order": "none"}, "notes_on_the_results": {"notes": ["By Löwdin's projections, Cl's p orbital along the axis of Vzz holds 1.92 electrons, and the two across it 1.85 each on average. These counts move charge from anions to cations, so they compare only between sites with like neighbours, and to about 0.03 electron. In our tests an imbalance of under 0.2 electron followed the gradient poorly."]}, "run_times": {"this_property": ["r²SCAN+rVV10 single point with electric field gradients (18 atoms, 108 k-points): 18 s on 16 vCPUs (Intel Xeon).", "r²SCAN+rVV10 single point (18 atoms, 108 k-points): 5 s on 16 vCPUs (AMD EPYC).", "Together these used 6.1 vCPU-minutes."]}}